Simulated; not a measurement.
{"formula": "Pd8SnAs2", "space_group": "C2/m", "property": "Mössbauer parameters", "of": {"nucleus": "119Sn"}, "method": {"name": "r²SCAN", "program": "dft", "known_error": "In our tests its isomer shifts missed 27 measured ones by 0.12 mm/s on average, and its splittings were typically a quarter off, and too large for tin(II)."}, "notes": ["The parameters are for atoms at rest. Velocities are for the γ ray of 23.87 keV. The splitting has the sign of eQVzz, for the excited level's tabulated quadrupole moment Q of −132 mb (Stone, IAEA, INDC(NDS)-0833, 2021).", "The isomer shift is against CaSnO₃ or SnO₂, from the density at the nucleus by a straight line that is fitted to the measured shifts of 27 sites. How well it ranks similar crystals hasn't been tested.", "Spin–orbit coupling is left out, which can move the gradients at and beside Sn. In our tests it moved some heavy elements' by next to nothing, and Bi's in Bi₂Se₃ by over half."], "caution": "The crystal's structure or ground state is in some doubt; see the notes after the results.", "structure": {"cell": {"a": 14.554, "b": 4.063, "c": 6.379, "beta": 113.12}, "sites": [["Pd", "4i", 0.0946, 0, 0.4708], ["Pd", "4i", 0.1771, 0, 0.9533], ["Pd", "4i", 0.3193, 0, 0.7165], ["Pd", "4i", 0.4663, 0, 0.2397], ["Sn", "2a", 0, 0, 0], ["As", "4i", 0.3148, 0, 0.3223]], "relaxed_in": "r²SCAN", "starting_structure": "a guess, made by putting other elements into a known structure and scaling its cell"}, "values": {"sites": {"Sn": {"isomer_shift_mm_per_s": 1.54, "quadrupole_splitting_mm_per_s": 0.93, "Vzz_1e21_V_per_m2": -10.8, "asymmetry": 0.5, "Vzz_axis": "at 49° to its shortest bond (to Pd)"}}}, "ground_state": {"method": "r²SCAN", "program": "dft", "energy_above_hull_meV_per_atom": 26, "magnetic_order": "none"}, "notes_on_the_results": {"notes": ["By Löwdin's projections, Sn's valence shell holds 1.35 s and 2.70 p electrons, of which the p orbital along the axis of Vzz holds 0.97 electrons, and the two across it 0.87 each on average. These counts move charge from anions to cations, so they compare only between sites with like neighbours, and to about 0.03 electron. In our tests an imbalance of under 0.2 electron followed the gradient poorly. In a few test crystals an s electron was worth about +3.6 mm/s of shift, and a p electron −0.4.", "The remaining notes are on the crystal's structure and ground state.", "Another structure of this formula, one from Alexandria in space group P-1, lies 6 meV per atom below the crystal."]}, "run_times": {"this_property": ["r²SCAN single point with electric field gradients, 2 runs (11 atoms): 14 s (1,080 k-points) and 25 s (512 k-points) on 16 vCPUs.", "r²SCAN single point (11 atoms, 512 k-points): 12 s on 16 vCPUs (AMD EPYC).", "Together these used 14 vCPU-minutes."]}}